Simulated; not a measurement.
{"formula": "Cd4OS3", "space_group": "Pmn2_1", "property": "large polarons", "method": {"name": "r²SCAN, by Fröhlich's model and Feynman's solution of it, from the band masses, the Born charges and the vibrations at Γ", "program": "dft", "known_error": "In our tests on six simple semiconductors and halides, the electrons' coupling lay within 20% of the value that follows from measurements in five (listed by Devreese, arXiv:cond-mat/0004497) and was half of it in CuCl (whose measured phonon we took from memory), and holes, edges of d or f bands and compounds of Pb, Bi or Po weren't tested."}, "notes": ["Masses are in electron masses, at the polar phonons' energy from each band edge, and α is the Fröhlich coupling. The model leaves out short-range forces, which can trap a carrier whatever its α.", "The remaining notes are on the crystal's structure and ground state.", "The gap of an oxide of Zn, Cd, In or tetravalent Sn in r²SCAN is often half the real one."], "caution": "Some of these results are doubtful; see the notes after them.", "structure": {"cell": {"a": 8.03, "b": 6.96, "c": 6.507}, "sites": [["Cd", "2a", 0, 0.1262, 0], ["Cd", "2a", 0, 0.8214, 0.4485], ["Cd", "4b", 0.2285, 0.6793, 0.0023], ["O", "2a", 0, 0.8263, 0.1096], ["S", "2a", 0, 0.1543, 0.6091], ["S", "4b", 0.2465, 0.3294, 0.1117]], "relaxed_in": "r²SCAN", "starting_structure": "a calculated one from the Alexandria database"}, "values": {"electron_frohlich_coupling": 0.533, "electron_polaron_binding_meV": 22, "electron_polaron_mass_m_e": 0.16, "hole_frohlich_coupling": 1.43, "hole_polaron_binding_meV": 59, "hole_polaron_mass_m_e": 1.4, "mean_longitudinal_polar_phonon_meV": 41}, "ground_state": {"method": "r²SCAN", "program": "dft", "energy_above_hull_meV_per_atom": 37, "magnetic_order": "none"}, "notes_on_the_results": {"notes": ["ε∞ is 5.58 and ε₀ is 9.78, and 1/ε∞ − 1/ε₀, as a mean over directions, is 0.0768. The longitudinal polar modes that screen most lie between 34 and 54 meV.", "Electrons, at Γ: the conductivity mass is 0.15, and α uses ⟨√m⟩² = 0.14. Summed over the polar modes, α is 0.53, and with a mean phonon of 41 meV the length √(ħ/2mω) is 25.6 Å. The polaron is bound by 21.8 meV, and its mass is 0.16.", "Holes, at Γ: the conductivity mass is 1.0, and α uses ⟨√m⟩² = 1.0. Summed over the polar modes, α is 1.43, and with a mean phonon of 41 meV the length √(ħ/2mω) is 9.6 Å. The polaron is bound by 59.4 meV, and its mass is 1.4. With the band's anisotropy, the coupling adds to the polaron's mass, to first order, as α = 1.95 would in a round band. By direction and band, the masses run from about 0.18 to 2.4 or more, so one mass stands for them only roughly. The band is no ellipsoid, and by a rough estimate its warping could change the polaron's mass by a tenth to a fifth.", "Each band within 0.12 eV of an edge is calculated out to 0.4 Å⁻¹ from it, and interpolated smoothly between the calculated directions. The conductivity mass is from the carriers' mean squared speed in those bands, by Boltzmann's weights. Their kT is set to two fifths of the phonons' energy, so that a parabolic band's current would be carried at that energy.", "For the coupling and the range of masses, a band is taken as a parabola in each direction, which understates α and the polaron's mass where it flattens further out. Where it doesn't reach the phonons' energy, the parabola is fitted where it comes nearest to that, and is rough. In the coupling, a split-off band counts by its Boltzmann factor at 300 K, or is left out if it's over 0.04 eV away and flat in some direction. A polaron's mass is the conductivity mass times the factor that Feynman's whole solution gives for the ellipsoid that best fits its band.", "With so narrow a calculated gap, ε∞ and a light band's mass can be far off, and the polarons' values with them."]}, "run_times": {"this_property": ["r²SCAN DFPT Γ-point phonons, permittivity and Born charges with their ground state (16 atoms, 72 k-points, 336-point k-mesh for the density and further k-points of its own for the field's response): 6.7 min on 16 vCPUs (AMD EPYC).", "r²SCAN single point with band energies (16 atoms, 36 k-points, bands at 56 k-points): 17 s on 16 vCPUs (AMD EPYC).", "Together these used 1.9 vCPU-hours."]}}